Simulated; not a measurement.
{"formula": "Nd3NiGaS7", "space_group": "P6_3", "property": "surface energy and band edges", "of": {"face": "(1 0 -1 1)", "terminations": ["half a plane of S, with half a plane of S at 0.17 Å and Ni at 0.72 Å beneath it as cut", "GaS, with half a plane of S at 0.24 Å, half a plane of S at 0.35 Å and Nd at 0.66 Å beneath it as cut"]}, "method": {"name": "r²SCAN on a slab", "program": "our DFT code"}, "notes": ["The cut isn't flat, but goes round some atoms.", "The cut breaks 7.7 Nd–S (2.84 to 3.09 Å), 2.9 Ni–S (2.45 to 2.53 Å) and 1.9 Ga–S (2.24 Å) bonds per nm², for the two new faces together.", "The slab's two sides differ, so its energy and stress are their means, and any pair of numbers is in the order of the terminations.", "The slab is bare and stoichiometric. A learned potential (PET-OMat) chose its cut.", "The remaining notes are on the crystal's structure and ground state.", "Nd is calculated as trivalent, with its 4f electrons held in the core, so their moment and levels are left out. Its PAW file is pslibrary's, regenerated with an added f projector that was set by agreement with VASP.", "r²SCAN can choose the wrong magnetic order, or give one to a crystal that really has none."], "caution": "Some of these results are doubtful; see the notes after them.", "structure": {"cell": {"a": 9.881, "c": 6.208}, "sites": [["Nd", "6c", 0.1554, 0.3757, 0], ["Ni", "2a", 0, 0, 0.3222], ["Ga", "2b", "1/3", "2/3", 0.4235], ["S", "2b", "1/3", "2/3", 0.7846], ["S", "6c", 0.0915, 0.5686, 0.2765], ["S", "6c", 0.0962, 0.2265, 0.5836]], "relaxed_in": "r²SCAN", "starting_structure": "a calculated one from the Materials Project", "slab": {"atoms": 96, "thickness_A": 20.1, "surface_cell": {"a": 9.88, "b": 11.67, "gamma": 65.0}}}, "values": {"mean_surface_energy_J_per_m2": null, "ionisation_energy_eV": null, "electron_affinity_eV": null}, "ground_state": {"method": "r²SCAN", "program": "our DFT code", "energy_above_hull_meV_per_atom": 0, "magnetic_order_without_4f_moments": "antiferromagnetic"}, "notes_on_the_results": {"notes": ["Those differ slightly, which adds to the error of any difference between the runs, and can by itself fail a check.", "As cut, the slab has an electric field inside, from a polar cut or from charge that passes between its sides, and it wasn't relaxed. Another termination of this face needn't have one. Such a field tilts a slab's levels, and makes its energy depend on its thickness. So its figures are unreliable, and none is given as a value.", "The remaining notes are on the crystal's structure and ground state.", "Without a U, the gap in r²SCAN of a compound with moments on an open d shell can be several times too narrow."], "on_the_method": {"known_error": "None applies, since it gives no value."}}, "run_times": {"this_property": ["The learned potential PET-OMat, first guess at the structure, which DFT may not use (24 atoms): 11 s on 4 vCPUs (AMD EPYC).", "The learned potential PET-OMat, screening and relaxations of candidate slabs, 5 runs: from 62 s (at most 96 atoms, 1 face) to 4.8 min (at most 96 atoms, 12 faces) on 16 vCPUs, summing to 11 min.", "Our DFT code, r²SCAN relaxation in a fixed cell, 5 runs (spin-polarised, cell with vacuum): from 67 s (48 atoms, 6 k-points, 7 steps) to 4.7 min (72 atoms, 12 k-points, 6 steps) on 16 vCPUs (AMD EPYC), summing to 13 min.", "Our DFT code, r²SCAN single point, 25 runs (spin-polarised): from 20 s (24 atoms, 36 k-points) to 25 min (96 atoms, 30 k-points, cell with vacuum) on 16 vCPUs (AMD EPYC), summing to 94 min.", "Our DFT code, r²SCAN single point (120 atoms, 25 k-points, spin-polarised, cell with vacuum): 20 min on 32 vCPUs (AMD EPYC).", "Our DFT code, r²SCAN single point with band energies, 4 runs (spin-polarised): from 23 s (24 atoms, 36 k-points, bands at 1 k-point) to 6.2 min (72 atoms, 12 k-points, bands at 17 k-points, cell with vacuum) on 16 vCPUs (AMD EPYC), summing to 17 min.", "Our DFT code, HSE06 single point with band energies (24 atoms, 36 k-points, bands at 2 k-points, spin-polarised): 9.3 min on 32 vCPUs (AMD EPYC).", "Our DFT code, HSE06 single point, unfinished, 2 runs (48 atoms, spin-polarised, cell with vacuum): 6.0 h (6 k-points) and 6.0 h (4 k-points) on 16 vCPUs (AMD EPYC).", "Our DFT code, HSE06 single point, unfinished (48 atoms, 9 k-points, spin-polarised, cell with vacuum): 5.0 h on 32 vCPUs (AMD EPYC).", "Our DFT code, r²SCAN single point, 2 runs (72 atoms, spin-polarised, cell with vacuum): 7.9 min (9 k-points) and 21 min (36 k-points) on 16 vCPUs (AMD EPYC).", "Our DFT code, r²SCAN relaxation in a fixed cell, 2 runs (spin-polarised, cell with vacuum, 6 steps): 5.9 min (48 atoms, 4 k-points) and 22 min (72 atoms, 9 k-points) on 16 vCPUs (AMD EPYC).", "Together these used 419 vCPU-hours.", "These runs were for 8 cuts of its faces together."]}}